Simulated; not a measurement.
{"formula": "Ca2Mg3Ag4", "space_group": "Cmce", "property": "electric field gradients and quadrupole couplings", "method": {"name": "r²SCAN", "program": "dft", "known_error": "In our tests on 74 crystals, 83 quadrupole couplings of various elements lay typically 10% from the measured ones, and within 25% four times in five, though small ones can be far off."}, "notes": ["The gradients are for atoms at rest. Vzz is the tensor's principal value of largest size. A coupling is the size of eQVzz/h, for the isotope's tabulated quadrupole moment Q (Stone, IAEA, INDC(NDS)-0833, 2021). A site's number counts its element's sites in the structure's order."], "caution": "Some of these results are doubtful; see the notes after them.", "structure": {"cell": {"a": 6.131, "b": 16.994, "c": 7.753}, "sites": [["Ca", "8f", 0, 0.1008, 0.4041], ["Mg", "4a", 0, 0, 0], ["Mg", "8e", 0.25, 0.2642, 0.25], ["Ag", "8e", 0.25, 0.4303, 0.25], ["Ag", "8f", 0, 0.1674, 0.0163]], "relaxed_in": "r²SCAN", "starting_structure": "a calculated one from the Alexandria database"}, "values": {"sites": {"Ca": {"Vzz_1e21_V_per_m2": 1.29, "asymmetry": 0.15, "isotope": "43Ca", "quadrupole_coupling_size_MHz": 1.27, "highest_NQR_line_MHz": 0.272}, "Mg1": {"Vzz_1e21_V_per_m2": 0.78, "asymmetry": 0.66, "Vzz_axis": "at 77° to its shortest bond (to Ag)", "isotope": "25Mg", "quadrupole_coupling_size_MHz": 3.78, "highest_NQR_line_MHz": 1.06}, "Mg2": {"Vzz_1e21_V_per_m2": 0.3, "asymmetry": 0.39, "Vzz_axis": "at 72° to its shortest bond (to Ag)", "isotope": "25Mg", "quadrupole_coupling_size_MHz": 1.47, "highest_NQR_line_MHz": 0.428}, "Ag1": {"Vzz_1e21_V_per_m2": 4.77, "asymmetry": 0.67}, "Ag2": {"Vzz_1e21_V_per_m2": -3.53, "asymmetry": 0.21}}}, "ground_state": {"method": "r²SCAN", "program": "dft", "energy_above_hull_meV_per_atom": 38, "magnetic_order": "none"}, "notes_on_the_results": {"notes": ["At Mg1, a coarser mesh of k-points changes the gradient by 7%.", "At Mg2, a coarser mesh of k-points changes the gradient by 11%.", "At Ca, Ag1 and Ag2, a coarser mesh of k-points may change the gradient by up to a quarter, or by 0.04 × 10²¹ V/m² where it is small."]}, "run_times": {"this_property": ["r²SCAN single point with electric field gradients, 2 runs (18 atoms): 28 s (216 k-points) and 46 s (480 k-points) on 16 vCPUs (Intel Xeon)."]}}